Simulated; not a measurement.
{"film": "amorphous Ga–Zn oxide (Ga:Zn = 1:2)", "defect": "an oxygen vacancy", "method": "Plane-wave PAW DFT in VASP 6.6.1, with the potentials In_d, Ga_d_GW, Zn, O and H, at 450 eV, in a periodic amorphous cell of about 72 metal atoms, made self-consistent at the one k-point (¼, ¼, ¼). Each run begins with a rough one in PBEsol, which in a charged cell gives a BRMIX warning, as it starts from neutral atoms. Every run is a single point at a structure that r²SCAN relaxed in our DFT code, in a cell that a learned potential had quenched. A defect's structure is a minimum from a search about one site. It needn't be the lowest there, nor its charge the stable one. The cell has one defect for about 100 O, and a uniform background cancels any charge. Its O are matched to the perfect film's by the least movement, which also names any vacant site, and a distance from the defect is from the nearest of that site and its H. r²SCAN and LAK are meta-GGAs, and HSE06 is a screened hybrid. A quadrupole coupling, as NMR sees it, is C_Q = eQV_zz/h, where V_zz is the largest principal value in size of the electric field gradient at the nucleus, with the atoms at rest and no spin. η is that tensor's asymmetry, from 0 to 1, and near 1 the sign of C_Q means little. Q is 2.85783 for ²H, −25.58 for ¹⁷O, 772 for ¹¹⁵In, 107 for ⁷¹Ga and 122 for ⁶⁷Zn, in mb (Pyykkö, Mol. Phys. 116, 1328, 2018), the last good to 8%. The cores are frozen, so their polarisation is left out. The atoms described are any H, any hydroxyl's O, the nearest metal to any H on metal and, where electrons are trapped, the nearby metal or pair of metals whose spheres gain most s electrons in r²SCAN. Beside an H, those must also match the metals that hold the electrons in our DFT code. If that leaves no O or no metal, the most changed one is added, which is that within 4 Å whose 1s level the defect moves most, up or down. In, Ga and Zn count as bonded to O within 2.65, 2.35 and 2.5 Å, and to H within 2.45, 2.2 and 2.25, and H to O within 1.3.", "film's_making": "The film is modelled by 7 cubic, periodic and stoichiometric cells of 156 atoms, with no surface and no hydrogen of their own. A learned potential cooled each from a melt, at 30 K/ps from 1,900 to 700 K, at no pressure. Most compositions were cooled more slowly, but those like this one then tend to crystallise. 1 more of this film's cells was dropped for beginning to crystallise. r²SCAN relaxed the cells to zero pressure, though a cube keeps a shear stress of about 1 GPa, and aged them: it put a vacancy (neutral, and +2) or a proton at each O, or a hydride beside each metal atom, relaxed, undid that and relaxed again, and kept any form that was over 0.04 eV lower with no O–O or metal–metal bond. A wider search can still find lower ones. A sputtered or ALD film isn't made so, and its structure may differ.", "known_errors": "Against PySCF's r²SCAN with all electrons in 11 small molecules, the gradients at In, Ga and Zn were on average 10 to 12% too small with the usual potentials, and 2 to 4% with semicore ones, which free the next s and p shells. With either they were about 4% too small at O, and 3% too large at H. In four cells of amorphous InGaZnO₄, semicore potentials raised In's by 10%, Ga's by 9% and Zn's by 4%. No value here is corrected for that. In five defects' cells with the usual potentials, a cutoff of 600 eV or four k-points moved an element's in r²SCAN by under 1% on average. No larger cell was tried, and no second code has repeated a film.", "lab_check": "Against seven measured couplings of Zn, Ga and O in crystalline oxides and hydroxides, r²SCAN's median miss was 20%, which misses our bar of 15%, LAK's 20% and HSE06's 18%. r²SCAN's were 20 to 26% too small at three Ga, 43% at the one Zn, and up to 17% too large at three O. With semicore potentials, which we tried afterwards, its median miss was 18%. We found none at In or H, or in a film.", "series": "Quadrupole couplings: oxygen vacancies in amorphous Ga–Zn oxide (Ga:Zn = 1:2)", "cell": {"name": "cell 5, site 126", "atoms_with_no_defect": "Ga24 Zn48 O84", "side_Å": 12.67, "film's_density_g/cm³": 5.14}, "charge": "0", "metals_about_the_vacant_site_in_the_perfect_film": "GaZn2", "atoms_within_4_Å_of_the_defect_or_described_below,_by_their_numbers_in_this_cell,_xyz_in_Å": "the vacant site: 0.00 0.00 0.00; Zn 60: -0.43 1.01 0.69; Ga 8: 1.35 0.16 -0.80; Zn 70: 0.24 -1.95 0.99; O 146: -2.31 0.52 0.65; O 108: 1.83 -1.67 0.00; O 127: 0.61 1.46 -2.23; O 77: -0.47 2.01 2.35; O 118: -0.74 -1.73 2.57; O 131: 3.04 0.93 -0.53; Zn 50: -2.27 -0.39 2.46; Ga 10: -1.13 2.10 -2.44; O 107: 2.18 -0.56 -2.61; Zn 26: -3.30 -1.03 -0.02; O 126: -2.38 -2.34 -1.16; O 89: -2.64 1.05 -2.26; Zn 51: -3.04 1.95 -0.50; O 79: -1.49 3.18 -0.96; Zn 62: -1.22 -2.23 -2.72; O 110: -0.02 -3.78 0.21; Ga 7: 3.42 1.71 1.09; Zn 58: 1.54 -3.55 -1.01", "nuclei": [{"nucleus": "¹⁷O of atom 79", "is": "the most changed O within 4 Å", "neighbours_(and_how_many_O_each_metal_has)": "Ga at 1.87 Å (4 O), Zn at 1.90 Å (4 O), Zn at 2.03 Å (4 O)", "from_the_defect_Å": 3.64, "in_the_perfect_film": "Ga at 1.91 Å (4 O), Zn at 1.97 Å (4 O), Zn at 2.09 Å (4 O), Zn at 2.21 Å (4 O)", "moved_from_there_Å": 0.21, "in_the_perfect_film_in_r²SCAN": {"C_Q_MHz": 3.4, "η": 0.68}, "C_Q_MHz": {"r²SCAN": 4.46, "LAK": 4.14, "HSE06": 4.62}, "η": {"r²SCAN": 0.51, "LAK": 0.5, "HSE06": 0.5}}, {"nucleus": "⁶⁷Zn of atom 60", "is": "a metal with a share of the trapped electrons", "neighbours": "O at 1.94 and 1.94 Å; nearest metal Ga at 2.47 Å", "from_the_defect_Å": 1.29, "in_the_perfect_film": "O at 1.91, 1.92, 1.99 and 2.09 Å; nearest metal Zn at 2.70 Å", "moved_from_there_Å": 0.75, "s_electrons_gained_in_r²SCAN": 0.12, "in_the_perfect_film_in_r²SCAN": {"C_Q_MHz": -14.1, "η": 0.87}, "C_Q_MHz": {"r²SCAN": 41.8, "LAK": 42.5, "HSE06": 43.1}, "η": {"r²SCAN": 0.34, "LAK": 0.35, "HSE06": 0.39}}, {"nucleus": "⁷¹Ga of atom 8", "is": "a metal with a share of the trapped electrons", "neighbours": "O at 1.88, 2.06, 2.07 and 2.12 Å; nearest metal Zn at 2.47 Å", "from_the_defect_Å": 1.58, "in_the_perfect_film": "O at 1.81, 1.86, 1.96, 2.00 and 2.08 Å; nearest metal Ga at 2.84 Å", "moved_from_there_Å": 0.32, "s_electrons_gained_in_r²SCAN": 0.09, "in_the_perfect_film_in_r²SCAN": {"C_Q_MHz": -23.6, "η": 0.22}, "C_Q_MHz": {"r²SCAN": -22.1, "LAK": -23.1, "HSE06": -23.5}, "η": {"r²SCAN": 0.58, "LAK": 0.55, "HSE06": 0.56}}], "other_atoms_within_4_Å": {"columns": "the atom (and its neighbours), its distance from the defect in Å, C_Q in MHz in the perfect film in r²SCAN, the same here in r²SCAN, LAK and HSE06, and η here in r²SCAN", "rows": ["Zn 70 (3 O, was 4 O) 2.20 35.3 45.4 46.0 46.2 0.79", "O 146 (Zn4) 2.46 4.67 3.72 3.42 3.91 0.32", "O 108 (GaZn3) 2.48 -2.09 2.63 2.52 2.64 0.52", "O 127 (Ga3) 2.73 4.82 4.91 4.47 5.08 0.50", "O 77 (GaZn2) 3.13 4.63 4.58 4.10 4.82 0.20", "O 118 (Zn4) 3.19 1.78 2.01 1.81 2.08 0.76", "O 131 (Ga2Zn) 3.22 4.99 4.83 4.47 5.01 0.32", "Zn 50 (4 O) 3.37 14.3 -14.1 -14.2 -14.3 0.66", "Ga 10 (4 O) 3.41 15.2 -10.6 -10.6 -11.2 0.82", "O 107 (Ga3) 3.45 4.24 3.76 3.54 3.95 0.54", "Zn 26 (4 O) 3.46 -19.3 23.1 23.4 23.5 0.65", "O 126 (Zn4) 3.53 1.33 1.25 1.16 1.29 0.67", "O 89 (GaZn2) 3.63 5.33 5.08 4.64 5.29 0.21", "Zn 51 (4 O) 3.64 32.2 17.9 18.2 18.2 0.94", "Zn 62 (4 O) 3.72 33.6 32.0 32.6 32.9 0.61", "O 110 (Zn4) 3.79 2.61 2.39 2.30 2.43 0.81", "Ga 7 (4 O) 3.97 11.7 11.4 11.4 11.8 0.42", "Zn 58 (5 O) 4.00 -15.3 -19.9 -20.3 -20.3 0.87"]}, "run_times": ["r²SCAN ground state, with core levels and field gradients, in VASP, 2 runs (155 to 156 atoms): 606 to 637 s each on 16 vCPUs (AMD EPYC).", "LAK ground state, with core levels and field gradients, in VASP (155 atoms): 1,016 s on 16 vCPUs (AMD EPYC).", "HSE06 ground state, with core levels and field gradients, in VASP (155 atoms): 2,613 s on 16 vCPUs (Intel Xeon)."]}